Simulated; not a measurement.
{"formula": "C8H4N8Tl2", "space_group": "C2/c", "property": "effective masses", "method": {"name": "r²SCAN+rVV10 without spin–orbit coupling or phonons, as the bare bands' conductivity masses, averaged over each edge's carriers at 300 K", "program": "The DFT code and BoltzTraP2 26.3.1"}, "notes": ["A carrier's mass is the harmonic mean over directions.", "The distance to the next band is the least at one k-point, among the states within 0.1 eV of the edge.", "Spin–orbit coupling on its heavy atoms can change the masses markedly.", "Coordinates of k are in the reciprocal axes of the conventional cell.", "The remaining notes are on the crystal's structure and ground state.", "The gap in r²SCAN+rVV10 is typically 20 to 30% too narrow, by our tests.", "With spin–orbit coupling a gap in r²SCAN+rVV10 is usually too narrow, so it needn't be nearer the real one than the gap without."], "caution": "Some of these results are doubtful; see the notes after them.", "values": {"electron_mass_mₑ": 3.4, "electron_masses_by_direction_mₑ": {"at 7° from the normal to the bc plane": 1.6, "along b": 5.2, "at 7° from c": 23}, "electron_density_of_states_mass_mₑ": 5.3, "effective_density_of_conduction_states_at_300_K_per_cm3": 3.1e+20, "conduction_bottom_at": "zone-boundary point k = (0.5, 0.5, −0.5)", "distance_to_the_next_conduction_band_eV": 0.0, "hole_mass_mₑ": 4.6, "hole_masses_by_direction_mₑ": {"at 15° from the normal to the ab plane": 3.0, "along b": 3.9, "at 15° from a": 16}, "hole_density_of_states_mass_mₑ": 7.0, "effective_density_of_valence_states_at_300_K_per_cm3": 4.6e+20, "valence_top_at": "near k = (1, 0.12, 0)", "distance_to_the_next_valence_band_eV": 0.0}, "structure": {"cell": {"a": 24.369, "b": 3.806, "c": 12.757, "beta": 116.99}, "sites": [["Tl", "8f", 0.0554, 0.0117, 0.425], ["C", "8f", 0.1404, 0.4086, 0.2906], ["C", "8f", 0.1962, 0.3289, 0.3972], ["C", "8f", 0.2015, 0.4177, 0.5079], ["C", "8f", 0.2455, 0.1598, 0.3906], ["N", "8f", 0.0496, 0.4177, 0.6759], ["N", "8f", 0.0736, 0.4372, 0.112], ["N", "8f", 0.0907, 0.4317, 0.7888], ["N", "8f", 0.1304, 0.325, 0.1813], ["H", "8f", 0.1646, 0.4458, 0.016], ["H", "8f", 0.2419, 0.0867, 0.3056]], "relaxed_in": "r²SCAN+rVV10", "starting_structure": "a measured one from the Crystallography Open Database"}, "ground_state": {"method": "r²SCAN+rVV10", "program": "dft", "energy_above_hull_meV_per_atom": 243, "magnetic_order": "none"}, "notes_on_the_results": {"notes": ["HSE06 puts the valence top near k = (0.7, 0, 0.21), so the holes' masses may differ from these."], "on_the_method": {"known_error": "We have no test on bands as narrow as its electrons' and holes', whose masses depend strongly on the functional, and whose real carriers often hop as small polarons."}}, "run_times": {"this_property": ["r²SCAN+rVV10 single point with band energies, 6 runs (44 atoms, 24 k-points): from 14 s (bands at 43 k-points) to 42 s (bands at 320 k-points) on 16 vCPUs (AMD EPYC), summing to 3.3 min.", "BoltzTraP2, band interpolation and Boltzmann transport (44 atoms, 8 bands, 610 irreducible k-points): 22 s on 4 vCPUs (AMD EPYC).", "Together these used 54 vCPU-minutes."]}}